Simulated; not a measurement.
{"formula": "Ba2SrCrN4", "space_group": "Pmmn", "property": "spin–orbit splittings at the band edges", "method": {"name": "r²SCAN with spin–orbit coupling", "program": "dft", "known_error": "In our tests on 11 semiconductors with no atom heavier than tellurium, r²SCAN's split-off energies were typically 5% under the measured ones (in Carrier and Wei, arXiv:cond-mat/0403409), while its gaps are usually too narrow, and its spin splittings have had only one test against measurement (Sakano et al., arXiv:1205.3005)."}, "notes": ["The bands, and so the gap, were made self-consistent with spin–orbit coupling, with no atom moved.", "The crystal has an inversion, which with time reversal keeps every level twofold, so no band's spins are split.", "Coordinates of k are in the reciprocal axes of the conventional cell.", "The remaining notes are on the crystal's structure and ground state.", "The gap in r²SCAN is typically 20 to 30% too narrow, by our tests."], "values": {"r²SCAN_gap_without_the_coupling_eV": 1.23, "r²SCAN_gap_with_the_coupling_eV": 1.23, "valence_top_at": "near k = (0, 0, 0.33)", "conduction_bottom_at": "Γ", "valence_spin_splitting_meV": 0, "valence_spin_splitting_coefficient_α_eV_Å": 0, "conduction_spin_splitting_meV": 0, "conduction_spin_splitting_coefficient_α_eV_Å": 0}, "structure": {"origin_choice": 2, "cell": {"a": 5.898, "b": 8.102, "c": 6.144}, "sites": [["Ba", "4e", 0.25, 0.0074, 0.2151], ["Sr", "2a", 0.25, 0.25, 0.7191], ["Cr", "2b", 0.25, 0.75, 0.8018], ["N", "4e", 0.25, 0.5684, 0.653], ["N", "4f", 0.5152, 0.25, 0.0228]], "relaxed_in": "r²SCAN", "starting_structure": "a calculated one from the Alexandria database"}, "ground_state": {"method": "r²SCAN", "program": "dft", "energy_above_hull_meV_per_atom": 91, "magnetic_order": "none"}, "notes_on_the_results": {"notes": ["Without the coupling, neither edge is a threefold level that lies clear of the other bands, so no split-off energy is given."]}, "run_times": {"this_property": ["r²SCAN+SOC single point with band energies (16 atoms, 36 k-points, with a search for the band edges over many further k-points): 15 s on 16 vCPUs (AMD EPYC)."]}}